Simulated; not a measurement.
{"formula": "Cu3MnSe4", "space_group": "P-43m", "property": "magnetic ground state among collinear orders", "method": {"name": "r²SCAN", "program": "dft", "known_error": "On metals of V to Ni other than oxides and halides in our tests, it told rightly whether a magnet has a net moment or is an antiferromagnet in 82 of 96, made strong magnets' net moments 14% too large on average, and gave moments to 13 of 22 that have no magnetic order. Its competing phases and elements may have used one too. Put on one zero, their energies agreed within 0.13 meV per atom in nine of ten, but about one magnetic run in fifty ended in another state."}, "notes": ["The moments are spins alone, and a site's is that within a sphere whose radius is about 0.4 of its atom's shortest bond.", "The polarisation is averaged over about 0.1 eV.", "Without a U, r²SCAN can turn an insulating sulfide or selenide with moments into a metal, as r²SCAN did GaV₄S₈ in our tests, though most such metals had no gap in HSE06 either.", "r²SCAN can give a metal moments that are too large, or that the real one lacks, and can choose the wrong order."], "caution": "Some of these results are doubtful; see the notes after them.", "structure": {"cell": {"a": 5.583}, "sites": [["Cu", "3c", 0, 0.5, 0.5], ["Mn", "1b", 0.5, 0.5, 0.5], ["Se", "4e", 0.2554, 0.2554, 0.2554]], "relaxed_in": "r²SCAN", "starting_structure": "a calculated one, made by putting other elements into a structure from the Materials Project or the Crystallography Open Database and relaxing it with the learned potential PET-OMat"}, "values": {"magnetic_order": "ferromagnetic", "kind_of_order_is_decided_in_this_method": false, "net_moment_μB_per_formula_unit": 2.0, "magnetisation_T": 0.13, "site_moments_μB": {"Cu": -0.17, "Mn": 3.04, "Se": -0.12}, "spin_polarisation_at_fermi_level_percent": 100, "whole_band_gap_of_the_insulating_spin_eV": 1.79, "list_of_orders": [{"order": "parallel spins", "energy_meV_per_magnetic_atom": 0}, {"order": "spins opposed in 1/3 of the Mn–Mn pairs at 5.57 Å", "energy_meV_per_magnetic_atom": 10.3}, {"order": "spins opposed in half of the Mn–Mn pairs at 5.57 Å", "energy_meV_per_magnetic_atom": 17.8}, {"order": "spins opposed in 2/3 of the Mn–Mn pairs at 5.57 Å", "energy_meV_per_magnetic_atom": 33}, {"order": "spins opposed in all of the Mn–Mn pairs at 5.57 Å", "energy_meV_per_magnetic_atom": 88}]}, "ground_state": {"method": "r²SCAN", "program": "dft", "energy_above_hull_meV_per_atom": 32}, "notes_on_the_results": {"notes": ["By their coarse meshes of k-points, the list's energies can be several meV off.", "The magnetic order is undecided, since the lowest states are too close to rank with confidence. One of them has opposed spins and no net moment, and the values are for another.", "This is the lowest state found from nine collinear starts. The list's distances and energies, per Mn, are from rougher runs with fewer k-points, on the structure relaxed from parallel spins. With the two compared states relaxed and with the full k-points, the best other state lies 0.5 meV per Mn higher.", "It is a half-metal, with its gap in the minority spin."]}}